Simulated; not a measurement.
{"step": "Si2Cl6* → SiCl2SiCl3* + Cl*", "covered_by": "Cl*, 12 in the cell, or 7.9 a nm²", "face": "TaSi₂(10-12)", "about": "Part of a network of reactions for the thermal atomic layer deposition of TaSi2 on itself. The slab was cut from the crystal at rev-vdW-DF2's lattice (a = 4.800, c = 6.586 Å), and is 7.6 Å thick, with its lowest 52% of atoms held and Si outermost. In rev-vdW-DF2 it had the lowest surface energy of 24 endings of 6 low-index faces that aren't polar, each in its smallest cell, at chemical potentials midway between those of the film's equilibria with its two neighbouring solids. In rev-vdW-DF2's tests of this slab with Cl, CO and an adatom, a finer k-mesh than the energies' moved an energy of adsorption by up to 0.009 eV (0.6%), a wider cell (where the site was the same) by 0.01 eV (0.7%), and more held layers by 0.06 eV (3.8%), where the percentages are of those energies' mean size.", "method": "Plane-wave PAW DFT in our DFT code. rev-vdW-DF2 made the structures and vibrations, from starts that learned potentials proposed, and r²SCAN+rVV10, optB88-vdW and RPBE are single points on those structures. optB88-vdW is close kin to rev-vdW-DF2, so their agreement shows little. RPBE has no dispersion, so it binds large fragments too weakly, to the slab and to each other. A star marks what is adsorbed. Energies are electronic, with no zero-point energy unless they say so. PET-MAD ran with D3 dispersion. The slab is Ta27Si60, with its lowest 45 atoms held, in a cell of 1.53 nm² by 30 Å, with a dipole correction. Its k-mesh is 2×2 shifted for structures and 3×3 shifted for energies, which are extrapolated from a Gaussian smearing of 0.2 eV. Each energy had a search for lower electronic states. rev-vdW-DF2's also tested for a magnet, and the other methods have spin only where it found one. In a bond or a structure the slab's atoms are marked (s) and the layer's (l), and z is from the slab's highest atom under the layer alone. Atoms count as bonded within 1.22 times the sum of their covalent radii plus 0.1 Å, and hollows of different stacking aren't told apart. Wavenumbers are with the slab held still, so by the reduced mass the stretch of a bond to one of its atoms is too low, by up to about half where that atom is much the lighter. The layer is held still too, so the stretch of a heavy atom's bond to one of its light atoms can be several times too low. The layer's copies are spectators, and whatever the equation names is added to them. Every structure has that same count, which stay whole on the slab but are arranged anew, and its energy is taken against the layer alone, as its own search arranged it, which needn't be the lowest way. What is added can squeeze the spectators into the rest of a small cell, which can cost more than on a wide face at this coverage. Only a metal atom that is added, bare or in a complex, may bond to spectators, and not if one of its ligands is their like. Any other bond to one counts as another species, and so as another step. Whether such a layer would form, or last at a process's temperature, isn't tested here. Each reactant and product is at its lowest found, in a cell of its own with the whole layer. But Si2Cl6* was sought by landing the free molecule, so a lower form may lie behind a barrier. A path may pass through such a form, and the values still count from the given one.", "the_layer_alone_in_rev-vdW-DF2": {"copies_by_their_bonds": {"Cl to 1 Si and 1 Ta": 6, "Cl to 1 Si": 5, "Cl to 2 Ta": 1}, "it_rebuilds_the_face": "It moves atoms of the slab by up to about 1.3 Å."}, "search": "The learned potential PET-MAD began 18 scans and 40 guesses with the bonds half made, tried tops in 64 further arrangements of the spectators, and refined the lowest.", "known_errors": ["Against 15 barriers of small molecules on Ru, Rh, Ir and NiAl, derived from measurements (three are those of functionals that match molecular beams, one of them RPBE), the mean absolute error was 0.41 eV (46% of the mean size) in rev-vdW-DF2, 0.50 (55%) in r²SCAN+rVV10, 0.35 (39%) in optB88-vdW and 0.16 (18%) in RPBE. On average rev-vdW-DF2 put the 7 from the gas 0.56 eV (77%) too low, the 5 splittings on the surface 0.29 eV (31%) too low and the 3 recombinations 0.28 eV (22%) too high. In rev-vdW-DF2, 29 differences between them of over 0.2 eV (0.87 on average) were 58% off, and 86% had the right sign. So rev-vdW-DF2 missed our pass mark (0.2 eV and 25%, with differences under 50% off and 85% right in sign). RPBE met it. Trends between faces are barely tested. No measured case had a halogen, a precursor or a large ligand, or was on Mo or a silicide.", "That check is of clean faces. Among spectators only two values were checked, water's binding among O on Ru and CO's barrier to burning among O on Rh (with 0.44 of a layer, against the measured 0.5), and the mean absolute error was 0.18 eV (20% of the mean size) in rev-vdW-DF2, 0.33 (37%) in r²SCAN+rVV10, 0.18 (21%) in optB88-vdW and 0.27 (30%) in RPBE. These are too few for a pass.", "A lower arrangement may exist. A fragment that is no step's reactant has seldom had such a start.", "Of 161 random states and tops on covered faces, a search twice as long from another seed found one lower by over 0.1 eV for 29 (18%), by 1.12 eV at most, and only a higher one for 25. It found one for 1 of the 2 that had none.", "In 14 random cases with no spin in the narrower cells, VASP's r²SCAN+rVV10 gave the saddles' heights over their two ends within 0.008 eV of this program's on average (1.0% of their mean size), and 0.04 eV at worst."], "outcome": "Its barrier is unknown, which doesn't show that the step is slow. At the top that was found, a spectator had reacted or been pushed off, or an atom of the slab had left its site. That may mean that the layer leaves it no room or reacts with it, or only that the search failed.", "doubts": ["Some of these results are doubtful; see the notes after them."], "notes_on_the_results": {"doubts": ["Si2Cl6*, with the layer, moves an atom of the slab by about 1.27 Å, so it doesn't simply lie on the face as that was cut.", "In rev-vdW-DF2 2 of 5 starts of Si2Cl6* didn't stay as they were. The lowest of those moved an atom of the surface by 2.0 Å, 0.03 eV above the given state.", "Cl*, with the layer, moves an atom of the slab by about 1.5 Å, so it doesn't simply lie on the face as that was cut."]}, "run_times": ["a search for a fragment's layers with the learned potential PET-MAD (108 atoms): 3,490 s on 16 vCPUs (AMD EPYC).", "anneals by molecular dynamics, and relaxations with a learned potential, and not DFT (99 atoms): 97 s on one shared H100.", "relaxations with a learned potential, and not DFT (99 atoms): 2 s on one shared H100.", "rev-vdW-DF2 relaxation of a slab in our DFT code, 4 runs (99 atoms): 101 to 221 s each on 16 vCPUs (AMD EPYC).", "rev-vdW-DF2 single point on a slab in our DFT code, with a search for lower electronic states, 4 runs (99 to 107 atoms): 120 to 860 s each on 16 vCPUs (AMD EPYC, Intel Xeon).", "a search for a fragment's poses with the learned potential PET-MAD (95 atoms): 950 s on 16 vCPUs (AMD EPYC).", "a search for a step's saddles with the learned potential PET-MAD, 2 runs (95 to 107 atoms): 1,772 to 3,645 s each on 16 vCPUs (AMD EPYC, Intel Xeon).", "a search for a fragment's poses among spectators with the learned potential PET-MAD (107 atoms): 1,044 s on 16 vCPUs (AMD EPYC).", "rev-vdW-DF2 search for a saddle and its ends in our DFT code, with the learned potential PET-MAD choosing the steps, 2 runs (107 atoms): 1,566 to 3,590 s each on 16 vCPUs (AMD EPYC, Intel Xeon).", "r²SCAN+rVV10 single point on a slab in our DFT code, with a search for lower electronic states (99 atoms): 391 s on 16 vCPUs (Intel Xeon).", "optB88-vdW single point on a slab in our DFT code, with a search for lower electronic states (99 atoms): 103 s on 16 vCPUs (Intel Xeon).", "RPBE single point on a slab in our DFT code, with a search for lower electronic states (99 atoms): 88 s on 16 vCPUs (Intel Xeon).", "r²SCAN+rVV10 single point on a slab in our DFT code, with a search for lower electronic states, 2 runs (107 atoms): 213 to 317 s each on 32 vCPUs (AMD EPYC, Intel Xeon).", "optB88-vdW single point on a slab in our DFT code, with a search for lower electronic states, 2 runs (107 atoms): 268 to 403 s each on 32 vCPUs (Intel Xeon).", "RPBE single point on a slab in our DFT code, with a search for lower electronic states, 2 runs (107 atoms): 142 to 228 s each on 32 vCPUs (AMD EPYC, Intel Xeon).", "rev-vdW-DF2 force constants of an adsorbate by finite differences in our DFT code, 4 runs (107 atoms): 1,386 to 1,489 s each on 16 vCPUs (Intel Xeon).", "rev-vdW-DF2 single point on a slab in our DFT code, with a search for lower electronic states (107 atoms): 444 s on 32 vCPUs (Intel Xeon)."]}